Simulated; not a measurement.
{"formula": "Tl2AgBrCl3", "space_group": "Amm2", "property": "magnetic ground state among collinear orders", "method": {"name": "r²SCAN+rVV10", "program": "dft", "known_error": "On insulators without a U in our tests, it told rightly whether a magnet has a net moment or is an antiferromagnet in 124 of 135, missed measured ordered moments by 0.4 μB on average, and gave an order to 9 of 22 that really have none. Its competing phases and elements may have used any of our builds. Put on one zero, their energies agreed within 0.13 meV per atom in nine of ten, but about one magnetic run in fifty ended in another state."}, "notes": ["The moments are spins alone, and a site's is that within a sphere whose radius is about 0.4 of its atom's shortest bond.", "A label such as Cl1 counts that element's sites, in the structure's order.", "The values with spin–orbit coupling rest on a further run, with no atom moved and the spins started along c. All the others leave it out.", "Without a U, the gap in r²SCAN+rVV10 of a compound with moments on an open d shell can be several times too narrow."], "caution": "Some of these results are doubtful; see the notes after them.", "structure": {"cell": {"a": 4.069, "b": 10.519, "c": 10.141}, "sites": [["Tl", "4d", 0, 0.241, 0], ["Ag", "2b", 0.5, 0, 0.2525], ["Br", "2b", 0.5, 0, 0.5053], ["Cl", "2b", 0.5, 0, 0.01], ["Cl", "4e", 0.5, 0.2317, 0.2516]], "relaxed_in": "r²SCAN+rVV10", "starting_structure": "a calculated one from the Open Quantum Materials Database"}, "values": {"magnetic_order": "antiferromagnetic", "kind_of_order_is_decided_in_this_method": true, "net_moment_μB_per_formula_unit": 0.0, "site_moments_μB": {"Ag": [0.32, -0.32], "Br": [0.13, -0.13], "Cl1": [0.1, -0.1], "Cl2": [0.11, -0.11]}, "with_spin_orbit": {"sizes_of_spin_moments_μB": {"Ag": 0.32}}, "without_it_on_the_same_k_points": {"sizes_of_spin_moments_μB": {"Ag": 0.32}}, "list_of_orders": [{"order": "the ground state's order (spins opposed in all of the Ag–Ag pairs at 4.04 Å and all at 7.34 Å)", "energy_meV_per_magnetic_atom": -35}, {"order": "spins opposed in none of the Ag–Ag pairs at 4.04 Å and all at 7.34 Å", "energy_meV_per_magnetic_atom": -33}, {"order": "spins opposed in all of the Ag–Ag pairs at 4.04 Å and half at 7.34 Å", "energy_meV_per_magnetic_atom": -18.7}, {"order": "spins opposed in none of the Ag–Ag pairs at 4.04 Å and half at 7.34 Å", "energy_meV_per_magnetic_atom": -16.5}, {"order": "parallel spins", "energy_meV_per_magnetic_atom": 0}]}, "ground_state": {"method": "r²SCAN+rVV10", "program": "dft", "energy_above_hull_meV_per_atom": 83}, "notes_on_the_results": {"notes": ["By their coarse meshes of k-points, the list's energies can be several meV off.", "Spins are opposed in all of the Ag–Ag pairs at 4.07 Å. The spins form alternating (120) layers, 3.2 Å apart.", "This is the lowest state found from seven collinear starts. The list's distances and energies, per Ag, are from rougher runs with fewer k-points, on the structure relaxed from parallel spins. With the two compared states relaxed and with the full k-points, this state lies 39 meV per Ag below parallel spins. The list leaves out further states, from −0.1 up. In the list, the state at 0 is a metal."]}}